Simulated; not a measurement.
{"step": "Hf(MeCp)(NH)* → Hf(NH)* + (MeCp)*", "abbreviations": {"MeCp": "methylcyclopentadienyl, C6H7"}, "face": "HfN(100)", "about": "Part of a network of reactions for the thermal atomic layer deposition of HfN on itself. The slab was cut from the crystal at rev-vdW-DF2's lattice (a = 4.529 Å), and is 6.9 Å thick, with its lowest 50% of atoms held and Hf and N outermost. In rev-vdW-DF2 it had the lowest surface energy of 6 endings with the film's own formula, of 6 low-index faces that aren't polar, each in its smallest cell. In rev-vdW-DF2's tests of this slab with Cl, CO and an adatom, a finer k-mesh than the energies' moved an energy of adsorption by up to 0.02 eV (1.1%), a wider cell (where the site was the same) by 0.01 eV (0.6%), and more held layers by 0.07 eV (3.0%), where the percentages are of those energies' mean size. Its low work function can bring the program's warning of density in the vacuum, but 7.5 Å more vacuum moved the energies of NH₃, NH₂ and Br by at most 0.001 eV (0.1% of their binding). Vibrations are taken on a rigid slab, so by the reduced mass the stretch of a bond to one of its N, other than H's, can be a quarter or more too low.", "method": "Plane-wave PAW DFT in our DFT code. rev-vdW-DF2 made the structures and vibrations, from starts that learned potentials proposed, and r²SCAN+rVV10, optB88-vdW and RPBE are single points on those structures. optB88-vdW is close kin to rev-vdW-DF2, so their agreement shows little, and RPBE has no dispersion, so it binds large fragments too weakly. A star marks what is adsorbed. Each fragment is alone in its cell on a clean face, where a film that grows is crowded and rough. Energies are electronic, with no zero-point energy unless they say so. The slab is Hf40N40, with its lowest 40 atoms held, in a cell of 1.03 nm² by 27.5 Å, with a dipole correction. Its k-mesh is 2×2 shifted for structures and 3×3 for energies, which are extrapolated from a Gaussian smearing of 0.2 eV. Each energy had a search for lower electronic states. rev-vdW-DF2's also tested for a magnet, and the other methods have spin only where it found one. Wavenumbers are with the slab held still, so by the reduced mass the stretch of a bond to one of its atoms is too low, by up to about half where that atom is much the lighter. Reactants and products are each at their lowest found, and apart, from runs that aren't among those timed here. Atoms count as bonded within 1.22 times the sum of their covalent radii plus 0.1 Å, and hollows of different stacking aren't told apart.", "search": "The learned potential PET-MAD began 64 scans, and refined the lowest, which it also tried at 24 other places. Another learned potential climbed from 32 copies of the lowest tops. DFT tried 2 of the lowest paths, and a lower one may exist. Moves between sites and conformers are taken to be faster than the step. One calculator jumped between all these structures, which is the likely cause of any warning on its trajectory's energy.", "known_errors": ["Against 15 barriers of small molecules on Ru, Rh, Ir and NiAl, derived from measurements (three are those of functionals that match molecular beams, one of them RPBE), the mean absolute error was 0.41 eV (46% of the mean size) in rev-vdW-DF2, 0.50 (55%) in r²SCAN+rVV10, 0.35 (39%) in optB88-vdW and 0.16 (18%) in RPBE. On average rev-vdW-DF2 put the 7 from the gas 0.56 eV (77%) too low, the 5 splittings on the surface 0.29 eV (31%) too low and the 3 recombinations 0.28 eV (22%) too high. In rev-vdW-DF2, 29 differences between them of over 0.2 eV (0.87 on average) were 58% off, and 86% had the right sign. So rev-vdW-DF2 missed our pass mark (0.2 eV and 25%, with differences under 50% off and 85% right in sign). RPBE met it. Trends between faces are barely tested. No measured case had a halogen, a precursor or a large ligand, or was on Mo or a silicide.", "In all 26 whole reactions that were checked against tabulated enthalpies (of metal halides, carbonyls and RuO₄), all four methods put the way from the gaseous precursor to the film too far uphill, by a mean 1.6 to 1.9 eV a molecule (47% to 57% of the mean size). Their spread doesn't show this error, and how it's shared among the steps is unknown.", "A random 162 steps were searched again on PET-MAD alone, about three times as hard and from another seed. In rev-vdW-DF2 its top was over 0.1 eV lower (about 14% of a typical barrier) in 24, and that much higher in 11. Only 10 of the lower ones were converged saddles that lead to the products, and those were at most 0.5 eV lower.", "As a test of the program alone, VASP made r²SCAN+rVV10 single points on the same structures for 1099 steps of smaller fragments without spin. Its barriers differed from our DFT code's by a mean 0.004 eV (0.6% of their mean size), and by at most 0.03."], "outcome": "The top is a saddle that was converged on DFT's forces, with a negative curvature along its mode. DFT relaxations from its two sides gave the structures before and after it. Those could stop at 0.05 eV/Å, so either may be a shelf and no true minimum.", "top_above_the_reactants_eV": {"optB88-vdW": 1.77, "RPBE": 2.23}, "reaction_energy_eV": {"rev-vdW-DF2": 1.09, "r²SCAN+rVV10": 1.17, "optB88-vdW": 1.02, "RPBE": 1.37, "range": "0.35 eV, 30% of their mean size (0.15 eV without RPBE)", "signs": "agree"}, "rates": {"about": "By transition-state theory, at kT/h over the highest in free energy of the top and the two sides, with no tunnelling, diffusion or count of equivalent paths. Where two fragments meet, a constant is per site, and is to be multiplied by both coverages. The adsorbate's atoms vibrate harmonically on a rigid slab, with imaginary modes and those under 50 cm⁻¹ raised to that, which understates the entropy of what is loosely bound.", "°C": [200, 300, 400], "forward": {"rev-vdW-DF2_zero_point_change_to_the_top_eV": -0.04, "rev-vdW-DF2_prefactor_over_the_top_at_300_°C_per_s": "6.1e+11", "log10_rate_constant_per_s": {"rev-vdW-DF2": [-7.3, -4.0, -1.7], "r²SCAN+rVV10": [-7.4, -4.0, -1.7], "optB88-vdW": [-6.6, -3.4, -1.1], "RPBE": [-11.5, -7.4, -4.6], "range": [4.9, 4.0, 3.5], "range_without_RPBE": [0.8, 0.6, 0.6]}}, "backward": {"rev-vdW-DF2_zero_point_change_to_the_top_eV": 0.02, "rev-vdW-DF2_prefactor_over_the_top_at_300_°C_per_s": "9.8e+10", "log10_rate_constant_per_s": {"rev-vdW-DF2": [2.9, 4.3, 5.2], "r²SCAN+rVV10": [3.6, 4.9, 5.7], "optB88-vdW": [2.9, 4.3, 5.2], "RPBE": [1.7, 3.3, 4.4], "range": [1.9, 1.6, 1.3], "range_without_RPBE": [0.7, 0.6, 0.5]}}}, "in_rev-vdW-DF2": {"apart": {"Hf(MeCp)(NH)*": "Hf to 4 Hf and 1 N; N to 1 Hf", "Hf(NH)*": "Hf to 4 Hf and 1 N; N to 1 Hf", "(MeCp)*": "C to 1 Hf (×2)"}, "along_the_path": {"before": {"eV_against_the_top_on_the_structures_mesh": -0.93, "parting_Hf1–C6_Å": 2.69, "bonded": "Hf to 4 Hf and 1 N; C to 1 Hf (×3); N to 1 Hf"}, "top": {"eV_against_the_top_on_the_structures_mesh": 0.0, "parting_Hf1–C6_Å": 3.83, "bonded": "Hf to 4 Hf and 1 N; C to 1 Hf (×5); N to 1 Hf"}, "after": {"eV_against_the_top_on_the_structures_mesh": -0.27, "parting_Hf1–C6_Å": 4.34, "bonded": "Hf to 4 Hf and 1 N; C to 1 Hf (×5); N to 1 Hf"}}, "at_the_top": {"bonds_to_the_slab_Å": {"Hf1–N(s)": [2.1], "Hf1–Hf(s)": [3.0, 3.1, 3.2, 3.32], "C6–Hf(s)": [2.74], "C7–Hf(s)": [2.59], "C9–Hf(s)": [2.49], "C11–Hf(s)": [2.5], "C13–Hf(s)": [2.64], "N15–Hf(s)": [2.13]}, "own_bonds_Å": {"Hf1–H3": 2.34, "C2–C6": 1.49, "C6–C7": 1.42, "C7–C9": 1.42, "C9–C11": 1.42, "C6–C13": 1.42, "C11–C13": 1.43, "Hf1–N15": 1.95}, "bader_charge_e": -0.86, "bader_charges_e": {"Hf1": 1.04, "C2": -0.05, "C6": -0.08, "C7": -0.17, "C9": -0.17, "C11": -0.2, "C13": -0.18, "N15": -1.44}, "work_function_eV": {"clean": 2.87, "with_it": 2.74}, "d_band_centre_of_the_bonded_atoms_when_clean_eV": 1.44, "largest_move_of_a_slab_atom_Å": 0.65, "wavenumbers_cm-1": "50i 67 86 90 116 144 153 198 233 240 283 295 332 370 405 510 576 585 632 654 742 769 792 838 870 921 944 1004 1015 1027 1058 1211 1223 1305 1353 1363 1384 1404 1451 1479 2469 2805 2994 3013 3058 3116 3146 3410", "structure_Å": "Hf1 0.00 0.00 2.06; C2 0.76 -2.51 3.36; H3 1.21 -1.96 2.47; H4 1.60 -2.73 4.03; H5 0.10 -1.81 3.93; C6 -0.01 -3.72 2.97; C7 0.44 -5.07 2.97; H8 1.46 -5.39 3.18; C9 -0.68 -5.91 2.74; H10 -0.67 -7.00 2.74; C11 -1.80 -5.09 2.49; H12 -2.84 -5.43 2.45; C13 -1.38 -3.73 2.63; H14 -2.03 -2.85 2.61; N15 0.87 1.75 2.13; H16 1.41 2.16 2.90; Hf(s) -2.31 1.12 -0.03; Hf(s) 0.80 2.22 0.06; Hf(s) 1.88 -0.92 -0.09; Hf(s) -1.28 -1.95 -0.13; N(s) -0.21 0.13 -0.02; Hf(s) -0.31 -4.88 0.50"}}, "run_times": ["a search for a fragment's poses with the learned potential PET-MAD (96 atoms): 904 s on 16 vCPUs (AMD EPYC).", "a search for a step's saddles with the learned potential PET-MAD (96 atoms): 4,359 s on 16 vCPUs (AMD EPYC).", "rev-vdW-DF2 search for a saddle and its ends in our DFT code, with the learned potential PET-MAD choosing the steps, 2 runs (96 atoms): 1,560 to 6,336 s each on 16 vCPUs (Intel Xeon).", "rev-vdW-DF2 relaxation of a slab in our DFT code (80 atoms): 41 s on 16 vCPUs (AMD EPYC).", "rev-vdW-DF2 single point on a slab in our DFT code, with a search for lower electronic states, 3 runs (80 to 96 atoms): 36 to 935 s each on 16 vCPUs (AMD EPYC, Intel Xeon).", "r²SCAN+rVV10 single point on a slab in our DFT code, with a search for lower electronic states, 2 runs (80 to 96 atoms): 198 to 328 s each on 16 vCPUs (AMD EPYC, Intel Xeon).", "optB88-vdW single point on a slab in our DFT code, with a search for lower electronic states, 2 runs (80 to 96 atoms): 99 to 106 s each on 16 vCPUs (Intel Xeon).", "RPBE single point on a slab in our DFT code, with a search for lower electronic states, 2 runs (80 to 96 atoms): 116 to 153 s each on 16 vCPUs (Intel Xeon).", "searches for saddles and their ends with a learned potential, and not DFT (96 atoms): 40 s on one shared H100.", "rev-vdW-DF2 force constants of an adsorbate by finite differences in our DFT code, 3 runs (96 atoms): 825 to 1,960 s each on 16 vCPUs (AMD EPYC, Intel Xeon)."]}